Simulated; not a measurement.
{"formula": "Zr2Au6Zn", "space_group": "C2/m", "property": "orbital make-up of the electronic states", "method": {"name": "r²SCAN, with Löwdin's projections of the states", "program": "our DFT code", "known_error": "In our tests on 61 crystals, our DFT code and VASP agreed within 0.05 eV on a centre and 1 point on a share nine times in ten, but another choice of orbitals often changes a share by 10 to 60% of itself, and typically moves a centre by 0.1 eV, or by 0.3 for an early metal's d and 0.7 for a metal's p."}, "notes": ["Our DFT code projects the states on free atoms' orbitals, made orthogonal by Löwdin's method, and our own script averages over energy, so counts and shares are approximate.", "A shell's centre is the mean energy of the middle 80% of its filled states, over all its element's atoms, and its marks are the means around their 10% and 90% points. Its count includes its share of the bonds, so a formally empty shell has one too.", "In our tests against measurement (in arXiv:1505.05245 and arXiv:2007.11150), r²SCAN put the d states of Zn and Cd 1.6 to 3.2 eV too high.", "Energies are from the Fermi level, and states are counted down to −12 eV, or −17 for Zr 4d and Zn 3d. A shell may have gaps between its marks, so its centre is a mean and needn't be a level. Weight in a distant band can pull a mark far out, and the centre too.", "Densities of states are of both spins, and are converged to about 5%, except beside narrow peaks and in dips. Those at the Fermi level are averaged over about 0.1 eV, so beside a steep edge they take in its tail.", "The rest of the states lies in shells that aren't named, such as most elements' outer s, or in no orbital, as between the atoms. Most metals' empty p shells aren't projected on, so their neighbours' counts and shares take in part of that weight.", "These states are calculated without spin–orbit coupling, which would split Au 5d."], "values": {"filled_shells": {"Zr 4d": {"electrons_per_atom": 3.2, "centre_eV": -2.89, "lower_mark_eV": -6.6, "upper_mark_eV": -0.4}, "Au 5d": {"electrons_per_atom": 9.6, "centre_eV": -5.01, "lower_mark_eV": -6.6, "upper_mark_eV": -3.4}, "Zn 3d": {"electrons_per_atom": 10.0, "centre_eV": -7.53, "lower_mark_eV": -7.7, "upper_mark_eV": -6.6}}, "states_at_the_fermi_level_per_eV_per_atom": 0.35, "mean_states_per_eV_per_atom_in_ranges_from_the_fermi_level": {"−1.5 to 0 eV": 0.41, "−0.3 to 0 eV": 0.37, "0 to 0.3 eV": 0.29, "0 to 1.5 eV": 0.39}, "shares_at_the_fermi_level_percent": {"Zr 4d": 52, "Au 5d": 11, "the rest": 37}, "states_at_the_fermi_level_per_eV_per_atom_of_its_element": {"Zr 4d": 0.82, "Au 5d": 0.058, "Zn 3d": 0.006}}, "structure": {"cell": {"a": 4.976, "b": 15.193, "c": 4.964, "beta": 119.37}, "sites": [["Zr", "4g", 0, 0.1618, 0], ["Au", "4i", 0.3332, 0, 0.1734], ["Au", "8j", 0.1672, 0.3339, 0.3314], ["Zn", "2c", 0, 0, 0.5]], "relaxed_in": "r²SCAN", "starting_structure": "a calculated one from the Alexandria database"}, "ground_state": {"method": "r²SCAN", "program": "our DFT code", "energy_above_hull_meV_per_atom": 33, "magnetic_order": "none"}, "notes_on_the_results": {"notes": ["Within 1.5 eV of the Fermi level the density of states, per eV and atom and averaged over about 0.1 eV, is highest (0.61) at the upper end of that range. Within 1.5 eV of the Fermi level it is lowest (0.27) at +0.30 eV."]}, "run_times": {"this_property": ["Our DFT code, r²SCAN single point with density of states (9 atoms, 648 k-points, 3,840-point k-mesh for the density of states): 71 s on 16 vCPUs (AMD EPYC)."]}}